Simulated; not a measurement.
{"material": "LaB₆ on AlN(10-10)", "family": "contacts to nitride semiconductors", "design": {"semiconductor": "AlN", "face": "(10-10)", "contact": "LaB6"}, "name": "LaB₆ on AlN(10-10)", "semiconductor": "AlN", "semiconductor_face": "(10-10)", "contact": "LaB6", "contact_structure": "relaxed from COD 2104747", "contact_space_group": "Pm-3m", "spin": "none, so any magnetic order is left out", "terminating_element": null, "segregated_element": null, "method": "Periodic cells of alternating semiconductor and contact, each with two interfaces and its own orientation of the contact, which takes the strain. The learned potential PET-MAD chose each cell's endings and arrangement. Our DFT code then relaxed all but the semiconductor's middle in r²SCAN (PAW, 480 eV). A barrier joins r²SCAN's Fermi level to the bulk's HSE06 band edges through the electrostatic potential in that middle, with spin–orbit coupling in the valence edge. It and the interface energy are means of the cell's two interfaces. The interface energy is against the bulk semiconductor and the strained contact, whose strain energy is the learned potential's, at the chemical potentials given, which are in the middle of any range that is left free, and against the pure element for any added atoms. That with no reservoir has each cell at the potentials that favour it least, of those that the two crystals allow. A relaxation has settled once its forces are under 0.12 eV/Å and the next step promises under 0.03 eV, or once they are under 0.35 eV/Å and two steps have gained under 0.03 eV.", "check_against_measurements": {"summary": "This method failed its comparison with measurements on such contacts. Against published electron barriers of 13 contacts on GaN and AlN, it was 1.16 eV off (root mean square), though studies of n-type and p-type layers differ by more than that among themselves. Within one study, the difference between two contacts was 1.00 eV off, which is worse than the 0.42 eV of predicting none. AlGaN₂, BN, most compounds and interface energies are unchecked. That comparison came before the search was made to favour stoichiometric faces, and a rerun of most of its cases was still worse than predicting none. The calculated gaps of GaN and AlN are 3.15 and 5.61 eV, against a measured 3.43 (Liu et al., MRS Proceedings) and 6.02 (Physical Review B 82, 075208, 2010). So these values are this method's, and aren't known to be a real contact's.", "properties": {}}, "notes": ["with one cell, the barrier is that of the arrangement found, and another search could give a different one", "every interface is clean and at 0 K; the search lets the outer 3 to 4 Å of each crystal mix, which for a reactive metal can take up most or all of the contact, as that may be only 11 Å thick", "the search is short and can miss the lowest arrangement, and the barriers have no image lowering or band bending", "the k-mesh is shifted to leave out the zone's centre, so states at a band's very edge aren't sampled; a negative barrier means that the Fermi level lies in the band, and its size is rough", "VASP supplied the band edges' small steps from the k-mesh to the true extrema, and the spin–orbit shift", "in choosing the cells, any more or less N than a stoichiometric face has was priced at whichever end of the semiconductor's range of chemical potentials favours it least"], "electron_barrier_eV": 2.48, "hole_barrier_eV": 3.13, "hse06_band_gap_eV": 5.61, "interface_energy_J_per_m2": 2.38, "interface_energy_with_no_reservoir_J_per_m2": 2.38, "values_are": "means over the cells", "cells_without_a_result": 0, "barrier_standard_error_eV": 0.27, "barrier_standard_error_is": "from the 0.27 eV by which such a contact's cells usually scatter", "chemical_potentials_against_the_elements_eV": {"Al": -1.63, "N": -1.63, "La": -2.2, "B": -0.37}, "cells": [{"contact_face": "(111)", "contact_strains_percent": [5.8, -2.2], "area_angstrom2": 30.9, "formula": "Al36B36La6N36", "electron_barrier_eV": 2.48, "hole_barrier_eV": 3.13, "interface_energy_J_per_m2": 2.38, "rough_electron_barriers_at_the_semiconductors_upper_and_lower_faces_from_the_field_in_its_middle_eV": [2.57, 2.38], "k_mesh": [6, 6, 1], "largest_force_eV_per_angstrom": 0.036, "relaxation_settled": true, "thickest_mixed_layer_angstrom": 0.0, "contact_atoms": 42, "contact_atoms_over_3.6_angstrom_from_the_semiconductors": 28, "structure_from_the_learned_potential": {"lattice_angstrom": [[3.106, 4.974, 0.0], [-3.106, 4.974, 0.0], [-1.549, -0.272, 38.895]], "species": ["La", "B", "B", "B", "B", "B", "B", "La", "B", "B", "B", "N", "N", "Al", "Al", "N", "N", "Al", "Al", "N", "N", "Al", "Al", "N", "N", "Al", "Al", "Al", "N", "Al", "N", "Al", "N", "Al", "N", "Al", "N", "Al", "N", "Al", "N", "Al", "N", "Al", "N", "Al", "N", "Al", "N", "Al", "N", "Al", "N", "Al", "N", "Al", "N", "Al", "N", "Al", "N", "Al", "N", "Al", "N", "Al", "N", "Al", "Al", "N", "N", "Al", "Al", "N", "N", "Al", "Al", "N", "N", "Al", "N", "Al", "N", "B", "B", "B", "La", "B", "B", "B", "B", "B", "B", "La", "B", "B", "B", "B", "B", "B", "La", "B", "B", "B", "B", "B", "B", "La", "B", "B", "B", "B", "B", "B"], "cartesian_positions_angstrom": [[0.014, 9.282, -15.907], [-0.008, 5.02, -15.391], [-0.891, 6.533, -15.375], [0.88, 6.53, -15.373], [-0.901, 5.475, -13.923], [0.889, 5.476, -13.92], [-0.006, 7.01, -13.878], [-0.006, 2.627, -13.59], [-2.312, 4.855, -13.279], [2.302, 4.857, -13.278], [-0.003, 8.29, -12.753], [-0.0, 8.036, -11.196], [-0.001, 3.117, -11.189], [-0.002, 9.918, -11.148], [-0.0, 4.943, -11.108], [-1.552, 5.577, -10.322], [1.549, 5.578, -10.319], [-1.564, 7.469, -10.324], [1.563, 7.47, -10.322], [-1.559, 3.08, -8.535], [1.557, 3.08, -8.536], [-1.555, 4.974, -8.49], [1.553, 4.974, -8.489], [-0.001, 0.6, -7.629], [-0.001, 5.569, -7.627], [-0.001, 2.5, -7.621], [-0.001, 7.469, -7.617], [0.0, 4.985, -5.815], [-0.0, 3.087, -5.84], [0.0, 0.013, -5.816], [-0.0, 8.062, -5.838], [-1.553, 2.501, -4.931], [1.553, 5.576, -4.931], [1.553, 2.501, -4.931], [-1.553, 5.576, -4.931], [1.553, 4.988, -3.138], [1.553, 3.089, -3.138], [-1.553, 4.988, -3.138], [-1.553, 3.089, -3.138], [0.0, 2.501, -2.242], [0.0, 0.602, -2.242], [0.0, 7.475, -2.242], [0.0, 5.576, -2.242], [0.0, 0.014, -0.448], [0.0, 8.062, -0.448], [0.0, 4.988, -0.448], [0.0, 3.089, -0.448], [1.553, 2.501, 0.448], [-1.553, 5.576, 0.448], [-1.553, 2.501, 0.448], [1.553, 5.576, 0.448], [-1.553, 4.988, 2.242], [-1.553, 3.089, 2.242], [1.553, 4.988, 2.242], [1.553, 3.089, 2.242], [0.0, 7.475, 3.138], [0.0, 5.576, 3.138], [0.0, 2.501, 3.138], [0.0, 0.602, 3.138], [0.0, 4.988, 4.931], [0.0, 3.089, 4.931], [0.0, 0.014, 4.931], [0.0, 8.062, 4.931], [-1.553, 2.499, 5.816], [1.553, 5.574, 5.835], [1.553, 2.5, 5.82], [-1.553, 5.577, 5.838], [1.554, 4.98, 7.617], [-1.552, 4.99, 7.622], [-1.552, 3.091, 7.618], [1.554, 3.082, 7.636], [0.011, 7.463, 8.494], [-0.008, 2.49, 8.495], [0.01, 5.57, 8.531], [-0.01, 0.596, 8.531], [-0.024, 4.989, 10.319], [-3.077, 4.989, 10.319], [0.042, 8.065, 10.322], [-0.036, 3.091, 10.323], [-1.55, 7.496, 11.138], [-1.551, 5.634, 11.152], [1.555, 7.417, 11.199], [1.555, 5.548, 11.241], [1.549, 4.953, 12.711], [-0.753, 8.383, 13.156], [0.748, 3.41, 13.157], [-1.554, 5.561, 13.563], [0.656, 7.747, 13.834], [-0.663, 2.774, 13.834], [1.549, 6.197, 13.879], [-1.557, 3.254, 15.321], [-0.662, 1.755, 15.32], [0.659, 6.726, 15.32], [1.574, 3.946, 15.829], [0.64, 1.139, 16.303], [-0.644, 6.111, 16.304], [-1.556, 4.6, 16.328], [-1.556, 6.627, 17.73], [-0.649, 5.125, 17.751], [-2.46, 5.123, 17.753], [1.578, 7.285, 18.207], [0.644, 4.499, 18.701], [2.458, 4.498, 18.703], [1.55, 2.998, 18.708], [1.55, 5.001, 20.132], [-0.648, 8.474, 20.132], [0.644, 3.498, 20.134], [-1.528, 5.679, 20.637], [0.645, 7.846, 21.085], [-0.648, 2.871, 21.087], [1.551, 6.345, 21.114], [-1.557, 3.403, 22.51], [-0.643, 1.895, 22.54], [0.64, 6.866, 22.54]]}, "structure_relaxed_in_r2scan": {"lattice_angstrom": [[3.106, 4.974, 0.0], [-3.106, 4.974, 0.0], [-1.553, -0.226, 38.884]], "species": ["La", "B", "B", "B", "B", "B", "B", "La", "B", "B", "B", "N", "N", "Al", "Al", "N", "N", "Al", "Al", "N", "N", "Al", "Al", "N", "N", "Al", "Al", "Al", "N", "Al", "N", "Al", "N", "Al", "N", "Al", "N", "Al", "N", "Al", "N", "Al", "N", "Al", "N", "Al", "N", "Al", "N", "Al", "N", "Al", "N", "Al", "N", "Al", "N", "Al", "N", "Al", "N", "Al", "N", "Al", "N", "Al", "N", "Al", "Al", "N", "N", "Al", "Al", "N", "N", "Al", "Al", "N", "N", "Al", "N", "Al", "N", "B", "B", "B", "La", "B", "B", "B", "B", "B", "B", "La", "B", "B", "B", "B", "B", "B", "La", "B", "B", "B", "B", "B", "B", "La", "B", "B", "B", "B", "B", "B"], "cartesian_positions_angstrom": [[0.003, 9.316, -15.944], [-0.003, 5.014, -15.41], [-0.897, 6.546, -15.418], [0.892, 6.546, -15.418], [-0.914, 5.503, -13.973], [0.908, 5.502, -13.972], [-0.002, 7.022, -13.921], [-0.002, 2.653, -13.626], [-2.3, 4.848, -13.287], [2.295, 4.847, -13.287], [-0.002, 8.307, -12.812], [-0.0, 8.058, -11.19], [-0.0, 3.117, -11.187], [0.0, 9.937, -11.164], [0.0, 4.95, -11.128], [-1.546, 5.591, -10.31], [1.547, 5.591, -10.31], [-1.558, 7.485, -10.341], [1.557, 7.485, -10.341], [-1.557, 3.089, -8.523], [1.557, 3.089, -8.523], [-1.552, 4.984, -8.507], [1.552, 4.984, -8.507], [-0.0, 0.605, -7.625], [0.0, 5.575, -7.619], [-0.0, 2.506, -7.63], [-0.0, 7.476, -7.626], [-0.0, 4.986, -5.825], [-0.0, 3.088, -5.83], [-0.0, 0.014, -5.828], [-0.0, 8.062, -5.829], [-1.553, 2.501, -4.931], [1.553, 5.576, -4.931], [1.553, 2.501, -4.931], [-1.553, 5.576, -4.931], [1.553, 4.988, -3.138], [1.553, 3.089, -3.138], [-1.553, 4.988, -3.138], [-1.553, 3.089, -3.138], [0.0, 2.501, -2.242], [0.0, 0.602, -2.242], [0.0, 7.475, -2.242], [0.0, 5.576, -2.242], [0.0, 0.014, -0.448], [0.0, 8.062, -0.448], [0.0, 4.988, -0.448], [0.0, 3.089, -0.448], [1.553, 2.501, 0.448], [-1.553, 5.576, 0.448], [-1.553, 2.501, 0.448], [1.553, 5.576, 0.448], [-1.553, 4.988, 2.242], [-1.553, 3.089, 2.242], [1.553, 4.988, 2.242], [1.553, 3.089, 2.242], [0.0, 7.475, 3.138], [0.0, 5.576, 3.138], [0.0, 2.501, 3.138], [0.0, 0.602, 3.138], [0.0, 4.988, 4.931], [0.0, 3.089, 4.931], [0.0, 0.014, 4.931], [0.0, 8.062, 4.931], [-1.553, 2.498, 5.824], [1.553, 5.572, 5.828], [1.553, 2.5, 5.829], [-1.553, 5.576, 5.83], [1.553, 4.983, 7.628], [-1.553, 4.993, 7.631], [-1.553, 3.092, 7.61], [1.553, 3.082, 7.629], [0.011, 7.466, 8.505], [-0.011, 2.493, 8.506], [0.008, 5.573, 8.524], [-0.008, 0.599, 8.524], [-0.021, 4.994, 10.343], [-3.085, 4.994, 10.343], [0.038, 8.072, 10.304], [-0.038, 3.099, 10.304], [-1.552, 7.497, 11.131], [-1.553, 5.636, 11.152], [1.553, 7.42, 11.199], [1.553, 5.555, 11.234], [1.551, 4.951, 12.758], [-0.75, 8.397, 13.155], [0.745, 3.425, 13.156], [-1.554, 5.57, 13.582], [0.64, 7.732, 13.862], [-0.646, 2.759, 13.861], [1.551, 6.193, 13.909], [-1.556, 3.273, 15.314], [-0.653, 1.753, 15.341], [0.648, 6.726, 15.342], [1.561, 3.941, 15.847], [0.642, 1.157, 16.299], [-0.646, 6.13, 16.299], [-1.556, 4.609, 16.325], [-1.556, 6.642, 17.734], [-0.646, 5.132, 17.754], [-2.465, 5.132, 17.754], [1.562, 7.315, 18.19], [0.644, 4.528, 18.677], [2.456, 4.528, 18.677], [1.55, 3.015, 18.696], [1.55, 5.042, 20.108], [-0.649, 8.502, 20.125], [0.644, 3.528, 20.126], [-1.543, 5.718, 20.614], [0.642, 7.899, 21.05], [-0.646, 2.925, 21.05], [1.55, 6.388, 21.074], [-1.555, 3.452, 22.474], [-0.645, 1.934, 22.51], [0.641, 6.907, 22.51]]}}], "run_times": ["structure search with the learned potential PET-MAD (114 atoms): 556 s on 16 vCPUs (AMD EPYC).", "r²SCAN relaxation in our DFT code (114 atoms): 123 s on 16 vCPUs (AMD EPYC).", "r²SCAN single point in our DFT code (114 atoms): 137 s on 16 vCPUs (AMD EPYC)."]}